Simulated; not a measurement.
{"formula": "Ta5S8", "space_group": "C2/m", "property": "band gap", "method": {"name": "HSE06, without phonons or spin–orbit coupling", "program": "dft", "known_error": "In our tests HSE06 left no gap in two magnets that are measured to have one of about 1 eV or more."}, "notes": ["The calculation keeps the crystal's symmetry, so it could miss a gap that needs orbitals or charges to order, or atoms to pair.", "Spin–orbit coupling, which is left out, can open a gap in a partly filled 4d or 5d shell.", "An atomic sphere holds only a third to three quarters of a 4d or 5d ion's spin."], "caution": "The crystal's structure or ground state is in some doubt; see the notes after the results.", "structure": {"cell": {"a": 25.487, "b": 3.261, "c": 5.747, "beta": 102.03}, "sites": [["Ta", "2a", 0, 0, 0], ["Ta", "4i", 0.1293, 0, 0.1302], ["Ta", "4i", 0.3717, 0, 0.3631], ["S", "4i", 0.0637, 0, 0.7393], ["S", "4i", 0.1914, 0, 0.8587], ["S", "4i", 0.3093, 0, 0.6411], ["S", "4i", 0.4371, 0, 0.7548]], "relaxed_in": "r²SCAN+rVV10", "starting_structure": "a calculated one from the Materials Project"}, "values": {"band_gap_eV": 0.0, "sizes_of_the_largest_moments_within_atomic_spheres_μB": {"Ta": 0.38}}, "ground_state": {"method": "r²SCAN+rVV10", "program": "dft", "energy_above_hull_meV_per_atom": 35, "band_gap_eV": 0.0, "band_gap_with_spin_orbit_eV": 0.0, "magnetic_order": "antiferromagnetic"}, "notes_on_the_results": {"notes": ["The remaining notes are on the crystal's structure and ground state.", "The crystal lies 35 meV per atom above another structure of this formula, one built by analogy with a form of Nb₄VS₈, in space group P6_3/mmc.", "Only some starts reach its moments, and DFT often gives such a metal moments that the real one lacks, so this one's may not be real.", "Spin–orbit coupling takes the ground state's largest spin moment from 0.18 to 0.12 μB."]}, "run_times": {"this_property": ["HSE06 single point with band energies, 2 runs (26 atoms, 36 k-points, bands at 10 k-points, spin-polarised): 21 to 42 min each on 32 vCPUs (AMD EPYC).", "PBEsol+U single point, 5 runs (26 atoms, 9 k-points, spin-polarised): 11 to 17 s each on 4 vCPUs (AMD EPYC), summing to 66 s.", "PBEsol+U search for the lowest filling of the orbitals (26 atoms, 9 k-points, spin-polarised, light settings): 19 s on 4 vCPUs (AMD EPYC).", "Together these used 34 vCPU-hours."]}}